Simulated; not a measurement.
{"formula": "CsEu(CO3)2", "space_group": "C2/c", "property": "electric field gradients and quadrupole couplings", "method": {"name": "r²SCAN", "program": "dft", "known_error": "In our tests on 74 crystals, none a known magnet or with a U, 83 quadrupole couplings lay typically 10% from the measured ones, but small ones can be far off, and in four salts with nearly degenerate d orbitals Fe's Mössbauer splittings were mostly 1.6 to 3 times too large."}, "notes": ["The gradients are for atoms at rest. Vzz is the tensor's principal value of largest size. A coupling is the size of eQVzz/h, for the isotope's tabulated quadrupole moment Q (Stone, IAEA, INDC(NDS)-0833, 2021). A site's number counts its element's sites in the structure's order.", "Spin–orbit coupling is left out, which can move the gradients at and beside Eu. In our tests it moved some heavy elements' by next to nothing, and Bi's in Bi₂Se₃ by over half.", "The gradients are those of the magnetic state, whose order, uneven filling of the orbitals or slight distortion can give a site a gradient or an asymmetry that the structure's symmetry forbids. Where it makes a site's atoms differ, the largest is given. An NQR line leaves out the hyperfine field of that order, which would split it.", "The remaining notes are on the crystal's structure and ground state.", "r²SCAN puts Eu's filled 4f levels too high, which narrows the gap of a compound of divalent Eu or closes it, and its volume can be 5% too small. It also binds trivalent Eu too weakly, by about 0.6 eV for each Eu atom beyond its usual error, in our test against measurement.", "Beside the open 4f shell of trivalent Ce, Eu or Yb, the gap in r²SCAN usually opens at the 4f levels, and was 4 to 8 times too narrow in our tests on five oxides.", "r²SCAN can choose the wrong magnetic order, or give one to a crystal that really has none."], "caution": "Some of these results are doubtful; see the notes after them.", "values": {"sites": {"Cs": {"Vzz_1e21_V_per_m2": -3.1, "asymmetry": 0.51, "isotope": "133Cs", "quadrupole_coupling_size_MHz": 0.257, "highest_NQR_line_MHz": 0.054}, "Eu": {"Vzz_1e21_V_per_m2": null}, "C": {"Vzz_1e21_V_per_m2": 2.85, "asymmetry": 0.12}, "O1": {"Vzz_1e21_V_per_m2": 11.8, "asymmetry": 0.63, "Vzz_axis": "towards a neighbouring C", "isotope": "17O", "quadrupole_coupling_size_MHz": 7.31, "highest_NQR_line_MHz": 2.05}, "O2": {"Vzz_1e21_V_per_m2": 11.7, "asymmetry": 0.97, "isotope": "17O", "quadrupole_coupling_size_MHz": 7.23, "highest_NQR_line_MHz": 1.92}, "O3": {"Vzz_1e21_V_per_m2": 10.8, "asymmetry": 0.75, "Vzz_axis": "towards a neighbouring C", "isotope": "17O", "quadrupole_coupling_size_MHz": 6.66, "highest_NQR_line_MHz": 1.83}}}, "structure": {"cell": {"a": 9.147, "b": 9.419, "c": 7.469, "beta": 111.31}, "sites": [["Cs", "4e", 0, 0.098, 0.25], ["Eu", "4e", 0, 0.5978, 0.25], ["C", "8f", 0.2186, 0.3735, 0.2392], ["O", "8f", 0.085, 0.3778, 0.0969], ["O", "8f", 0.177, 0.2187, 0.7492], ["O", "8f", 0.2406, 0.4676, 0.3713]], "relaxed_in": "r²SCAN", "starting_structure": "a guess, made by putting other elements into another crystal's structure, and relaxing or resizing it with learned potentials"}, "ground_state": {"method": "r²SCAN", "program": "dft", "energy_above_hull_meV_per_atom": 0, "magnetic_order": "ferromagnetic", "kind_of_order_is_decided_in_this_method": false}, "notes_on_the_results": {"notes": ["In 10²¹ V/m², Vzz comes out as −7.71 (asymmetry 0.22) at Eu. That isn't given as a value, since the f shell isn't half full, and this calculation can't be relied on for which of its orbitals are filled.", "By Löwdin's projections, O1's p orbital along the axis of Vzz holds 1.42 electrons, and the two across it 1.71 each on average; O2's p orbital along the axis of Vzz holds 1.43 electrons, and the two across it 1.70 each on average; O3's p orbital along the axis of Vzz holds 1.43 electrons, and the two across it 1.68 each on average. These counts move charge from anions to cations, so they compare only between sites with like neighbours, and to about 0.03 electron. In our tests such counts followed large changes of a gradient, but not always those of about 10%.", "Where the asymmetry is near 1, Vzz's sign and axis say little.", "The remaining notes are on the crystal's structure and ground state.", "Its Eu has a moment of about 6 μB, which marks it as trivalent, or nearly so. The real trivalent ion has no moment in its ground state, since its orbital moment, which is left out here, cancels its spin. r²SCAN also puts its one empty majority-spin 4f level at or just above the Fermi level, which closes any real gap or makes it far too narrow.", "The magnetic order is undecided, since the lowest states are too close to rank with confidence.", "The gap depends on the order: in r²SCAN and on the same k-points, another state, with opposed spins and no net moment, has a gap that is 0.07 eV wider."]}, "run_times": {"this_property": ["r²SCAN single point with electric field gradients (20 atoms, 144 k-points, spin-polarised): 91 s on 16 vCPUs (Intel Xeon).", "r²SCAN single point (20 atoms, 144 k-points, spin-polarised): 48 s on 16 vCPUs (AMD EPYC).", "Together these used 37 vCPU-minutes."]}}